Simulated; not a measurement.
{"step": "Hf(CpH)* → Hf* + CpH*", "abbreviations": {"CpH": "cyclopentadiene, C5H6"}, "face": "HfN(100)", "about": "Part of a network of reactions for the thermal atomic layer deposition of HfN on itself. The slab was cut from the crystal at rev-vdW-DF2's lattice (a = 4.529 Å), and is 6.9 Å thick, with its lowest 50% of atoms held and Hf and N outermost. In rev-vdW-DF2 it had the lowest surface energy of 6 endings with the film's own formula, of 6 low-index faces that aren't polar, each in its smallest cell. In rev-vdW-DF2's tests of this slab with Cl, CO and an adatom, a finer k-mesh than the energies' moved an energy of adsorption by up to 0.02 eV (1.1%), a wider cell (where the site was the same) by 0.01 eV (0.6%), and more held layers by 0.07 eV (3.0%), where the percentages are of those energies' mean size. Its low work function can bring the program's warning of density in the vacuum, but 7.5 Å more vacuum moved the energies of NH₃, NH₂ and Br by at most 0.001 eV (0.1% of their binding). Vibrations are taken on a rigid slab, so by the reduced mass the stretch of a bond to one of its N, other than H's, can be a quarter or more too low.", "method": "Plane-wave PAW DFT in our DFT code. rev-vdW-DF2 made the structures and vibrations, from starts that learned potentials proposed, and r²SCAN+rVV10, optB88-vdW and RPBE are single points on those structures. optB88-vdW is close kin to rev-vdW-DF2, so their agreement shows little, and RPBE has no dispersion, so it binds large fragments too weakly. A star marks what is adsorbed. Each fragment is alone in its cell on a clean face, where a film that grows is crowded and rough. Energies are electronic, with no zero-point energy unless they say so. The slab is Hf40N40, with its lowest 40 atoms held, in a cell of 1.03 nm² by 30 Å, with a dipole correction. Its k-mesh is 2×2 shifted for structures and 3×3 for energies, which are extrapolated from a Gaussian smearing of 0.2 eV. Each energy had a search for lower electronic states. rev-vdW-DF2's also tested for a magnet, and the other methods have spin only where it found one. Wavenumbers are with the slab held still, so by the reduced mass the stretch of a bond to one of its atoms is too low, by up to about half where that atom is much the lighter. Reactants and products are each at their lowest found, and apart, from runs that aren't among those timed here. Atoms count as bonded within 1.22 times the sum of their covalent radii plus 0.1 Å, and hollows of different stacking aren't told apart.", "search": "The learned potential PET-MAD began 32 scans, and refined the lowest. Another learned potential climbed from 32 copies of the lowest tops. DFT tried 1 of the lowest paths, and a lower one may exist. Moves between sites and conformers are taken to be faster than the step. One calculator jumped between all these structures, which is the likely cause of any warning on its trajectory's energy.", "known_errors": ["Against 15 barriers of small molecules on Ru, Rh, Ir and NiAl, derived from measurements (three are those of functionals that match molecular beams, one of them RPBE), the mean absolute error was 0.41 eV (46% of the mean size) in rev-vdW-DF2, 0.50 (55%) in r²SCAN+rVV10, 0.35 (39%) in optB88-vdW and 0.16 (18%) in RPBE. On average rev-vdW-DF2 put the 7 from the gas 0.56 eV (77%) too low, the 5 splittings on the surface 0.29 eV (31%) too low and the 3 recombinations 0.28 eV (22%) too high. In rev-vdW-DF2, 29 differences between them of over 0.2 eV (0.87 on average) were 58% off, and 86% had the right sign. So rev-vdW-DF2 missed our pass mark (0.2 eV and 25%, with differences under 50% off and 85% right in sign). RPBE met it. Trends between faces are barely tested. No measured case had a halogen, a precursor or a large ligand, or was on Mo or a silicide.", "In all 26 whole reactions that were checked against tabulated enthalpies (of metal halides, carbonyls and RuO₄), all four methods put the way from the gaseous precursor to the film too far uphill, by a mean 1.6 to 1.9 eV a molecule (47% to 57% of the mean size). Their spread doesn't show this error, and how it's shared among the steps is unknown.", "A random 162 steps were searched again on PET-MAD alone, about three times as hard and from another seed. In rev-vdW-DF2 its top was over 0.1 eV lower (about 14% of a typical barrier) in 24, and that much higher in 11. Only 10 of the lower ones were converged saddles that lead to the products, and those were at most 0.5 eV lower.", "As a test of the program alone, VASP made r²SCAN+rVV10 single points on the same structures for 1099 steps of smaller fragments without spin. Its barriers differed from our DFT code's by a mean 0.004 eV (0.6% of their mean size), and by at most 0.03."], "outcome": "The top is a saddle that was converged on DFT's forces, with a negative curvature along its mode. DFT relaxations from its two sides gave the structures before and after it. Those could stop at 0.05 eV/Å, so either may be a shelf and no true minimum. It's the highest point of a path of several stages, not all of which DFT followed.", "top_above_the_reactants_eV": {"rev-vdW-DF2": 2.28, "r²SCAN+rVV10": 2.4, "optB88-vdW": 2.15, "RPBE": 2.66, "range": "0.51 eV, 21% of their mean size (0.25 eV without RPBE)"}, "reaction_energy_eV": {"rev-vdW-DF2": 1.07, "r²SCAN+rVV10": 0.82, "optB88-vdW": 0.87, "RPBE": 1.33, "range": "0.51 eV, 50% of their mean size (0.25 eV without RPBE)", "signs": "agree"}, "rates": {"about": "By transition-state theory, at kT/h over the highest in free energy of the top and the two sides, with no tunnelling, diffusion or count of equivalent paths. Where two fragments meet, a constant is per site, and is to be multiplied by both coverages. The adsorbate's atoms vibrate harmonically on a rigid slab, with imaginary modes and those under 50 cm⁻¹ raised to that, which understates the entropy of what is loosely bound.", "°C": [200, 300, 400], "forward": {"rev-vdW-DF2_zero_point_change_to_the_top_eV": -0.03, "rev-vdW-DF2_prefactor_over_the_top_at_300_°C_per_s": "7.9e+11", "log10_rate_constant_per_s": {"rev-vdW-DF2": [-12.1, -7.9, -5.0], "r²SCAN+rVV10": [-13.4, -9.0, -5.9], "optB88-vdW": [-10.7, -6.8, -4.0], "RPBE": [-16.1, -11.2, -7.8], "range": [5.4, 4.4, 3.8], "range_without_RPBE": [2.7, 2.2, 1.9]}}, "backward": {"rev-vdW-DF2_zero_point_change_to_the_top_eV": -0.01, "rev-vdW-DF2_prefactor_over_the_top_at_300_°C_per_s": "2.8e+12", "log10_rate_constant_per_s": {"rev-vdW-DF2": [-0.3, 1.9, 3.5], "r²SCAN+rVV10": [-4.3, -1.4, 0.7], "optB88-vdW": [-1.0, 1.3, 3.0], "RPBE": [-1.6, 0.8, 2.6], "range": [4.0, 3.3, 2.8], "range_without_RPBE": [4.0, 3.3, 2.8]}}}, "in_rev-vdW-DF2": {"apart": {"Hf(CpH)*": "Hf to 4 Hf and 1 N; C to 1 Hf", "Hf*": "Hf to 4 Hf and 1 N", "CpH*": "C to 1 Hf (×4); H to 1 Hf"}, "along_the_path": {"before": {"eV_against_the_top_on_the_structures_mesh": -1.51, "parting_Hf1–C11_Å": 2.31, "bonded": "Hf to 4 Hf and 1 N; C to 1 Hf (×2)"}, "top": {"eV_against_the_top_on_the_structures_mesh": 0.0, "parting_Hf1–C11_Å": 4.43, "bonded": "Hf to 2 Hf and 2 N; C to 1 Hf (×2)"}, "after": {"eV_against_the_top_on_the_structures_mesh": -0.73, "parting_Hf1–C11_Å": 4.86, "bonded": "Hf to 4 Hf and 1 N; C to 1 Hf (×2)"}}, "at_the_top": {"bonds_to_the_slab_Å": {"Hf1–N(s)": [2.2, 2.42], "Hf1–Hf(s)": [2.7, 2.71], "C6–Hf(s)": [2.41], "C11–Hf(s)": [2.42]}, "own_bonds_Å": {"C2–C4": 1.38, "C4–C6": 1.48, "C6–C8": 1.55, "C2–C11": 1.48, "C8–C11": 1.55}, "bader_charge_e": -0.53, "bader_charges_e": {"Hf1": 0.61, "C2": -0.14, "C4": -0.14, "C6": -0.34, "C8": 0.04, "C11": -0.34}, "work_function_eV": {"clean": 2.87, "with_it": 3.32}, "d_band_centre_of_the_bonded_atoms_when_clean_eV": 1.44, "largest_move_of_a_slab_atom_Å": 0.22, "wavenumbers_cm-1": "13i 81 93 110 113 134 239 250 293 443 559 619 651 724 752 839 858 872 932 979 980 993 1031 1117 1138 1224 1232 1307 1427 1444 2783 2917 2924 2935 2957 2982", "structure_Å": "Hf1 0.00 0.00 1.88; C2 5.82 -0.74 2.54; H3 6.46 0.14 2.71; C4 6.26 -2.05 2.52; H5 7.30 -2.37 2.69; C6 5.11 -2.97 2.37; H7 5.24 -3.94 2.87; C8 3.94 -2.11 2.90; H9 3.92 -2.13 4.01; H10 2.95 -2.43 2.55; C11 4.35 -0.70 2.40; H12 3.88 0.14 2.94; Hf(s) -0.42 1.74 -0.14; Hf(s) 0.72 -1.64 -0.15; N(s) 1.57 0.51 0.11; N(s) -1.28 -0.42 0.14; Hf(s) 4.72 -3.49 0.04; Hf(s) 3.71 -0.46 0.08"}}, "run_times": ["a search for a fragment's poses with the learned potential PET-MAD (92 atoms): 449 s on 16 vCPUs (AMD EPYC).", "a search for a step's saddles with the learned potential PET-MAD (92 atoms): 2,226 s on 16 vCPUs (Intel Xeon).", "rev-vdW-DF2 search for a saddle and its ends in our DFT code, with the learned potential PET-MAD choosing the steps (92 atoms): 2,786 s on 16 vCPUs (Intel Xeon).", "rev-vdW-DF2 relaxation of a slab in our DFT code (80 atoms): 41 s on 16 vCPUs (AMD EPYC).", "rev-vdW-DF2 single point on a slab in our DFT code, with a search for lower electronic states, 3 runs (80 to 92 atoms): 124 to 738 s each on 16 vCPUs (AMD EPYC, Intel Xeon).", "r²SCAN+rVV10 single point on a slab in our DFT code, with a search for lower electronic states, 2 runs (80 to 92 atoms): 332 to 637 s each on 16 vCPUs (Intel Xeon).", "optB88-vdW single point on a slab in our DFT code, with a search for lower electronic states, 2 runs (80 to 92 atoms): 70 to 232 s each on 16 vCPUs (AMD EPYC, Intel Xeon).", "RPBE single point on a slab in our DFT code, with a search for lower electronic states, 2 runs (80 to 92 atoms): 63 to 139 s each on 16 vCPUs (AMD EPYC, Intel Xeon).", "searches for saddles and their ends with a learned potential, and not DFT (92 atoms): 31 s on one shared H100.", "rev-vdW-DF2 force constants of an adsorbate by finite differences in our DFT code, 2 runs (92 atoms): 1,123 to 1,842 s each on 16 vCPUs (AMD EPYC, Intel Xeon)."]}